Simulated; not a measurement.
{"formula": "LaMnCuP2", "space_group": "I-4m2", "property": "electric field gradients and quadrupole couplings", "method": {"name": "r²SCAN", "program": "dft", "known_error": "In our tests on 74 crystals, none a known magnet or with a U, 83 quadrupole couplings lay typically 10% from the measured ones, but small ones can be far off, and in four salts with nearly degenerate d orbitals Fe's Mössbauer splittings were mostly 1.6 to 3 times too large."}, "notes": ["The gradients are for atoms at rest. Vzz is the tensor's principal value of largest size. A coupling is the size of eQVzz/h, for the isotope's tabulated quadrupole moment Q (Stone, IAEA, INDC(NDS)-0833, 2021).", "The gradients are those of the magnetic state, whose order, uneven filling of the orbitals or slight distortion can give a site a gradient or an asymmetry that the structure's symmetry forbids. Where it makes a site's atoms differ, the largest is given. An NQR line leaves out the hyperfine field of that order, which would split it.", "The remaining notes are on the crystal's structure and ground state.", "r²SCAN can give a metal moments that are too large, or that the real one lacks, and can choose the wrong order."], "caution": "Some of these results are doubtful; see the notes after them.", "structure": {"cell": {"a": 3.873, "c": 11.967}, "sites": [["La", "2a", 0, 0, 0], ["Mn", "2c", 0, 0.5, 0.25], ["Cu", "2d", 0, 0.5, 0.75], ["P", "4e", 0, 0, 0.3657]], "relaxed_in": "r²SCAN", "starting_structure": "a calculated one from the Alexandria database"}, "values": {"sites": {"La": {"Vzz_1e21_V_per_m2": 1.19, "asymmetry": 0.06, "isotope": "139La", "quadrupole_coupling_size_MHz": 5.93, "highest_NQR_line_MHz": 1.27}, "Mn": {"Vzz_1e21_V_per_m2": 0.89, "asymmetry": 0.07, "isotope": "55Mn", "quadrupole_coupling_size_MHz": 7.08, "highest_NQR_line_MHz": 2.12}, "Cu": {"Vzz_1e21_V_per_m2": 1.08, "asymmetry": 0.05, "Vzz_axis": "along c", "isotope": "63Cu", "quadrupole_coupling_size_MHz": 5.76, "highest_NQR_line_MHz": 2.88}, "P": {"Vzz_1e21_V_per_m2": -1.97, "asymmetry": 0.18}}}, "ground_state": {"method": "r²SCAN", "program": "dft", "energy_above_hull_meV_per_atom": 0, "magnetic_order": "antiferromagnetic"}, "notes_on_the_results": {"notes": ["By Löwdin's projections, Cu's d orbitals hold 9.71 electrons, and dxy + dx²−y² − (dxz + dyz)/2 − dz² is −0.01, with z along the axis of Vzz. These counts move charge from anions to cations, so they compare only between sites with like neighbours, and to about 0.03 electron. A positive imbalance makes Vzz more positive, but uneven p orbitals, which aren't counted, often outweigh it.", "At La, Mn and P, a coarser mesh of k-points may change the gradient by up to a quarter, or by 0.04 × 10²¹ V/m² where it is small."]}, "run_times": {"this_property": ["r²SCAN single point with electric field gradients, 2 runs (10 atoms, spin-polarised): 41 s (1,152 k-points) and 2.2 min (2,160 k-points) on 16 vCPUs.", "r²SCAN single point (10 atoms, 640 k-points, spin-polarised): 23 s on 16 vCPUs (AMD EPYC).", "Together these used 52 vCPU-minutes."]}}